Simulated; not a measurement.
{"formula": "Ca2PdSb", "space_group": "P2_1/m", "property": "Bader charges", "method": {"name": "r²SCAN+rVV10, with Bader's analysis of the density", "program": "our DFT code", "known_error": "In our tests on over 100 crystals, our DFT code's and VASP's mean charges of an element differed by 0.01 e in the median, and by about 0.3 e at most, in perchlorates, where our DFT code's match a calculation with all the electrons."}, "notes": ["A Bader charge is not an oxidation state: in a salt it's usually smaller, and in an alloy it also counts how the atoms share the space.", "Our own script averages the atoms' charges, and gives any maximum of the density on a bond between two like atoms of a non-metal or metalloid to those atoms.", "Electrons between the atoms, as in an electride, count as an atom's unless the density has a maximum there.", "The values leave out spin–orbit coupling."], "caution": "The crystal's structure or ground state is in some doubt; see the notes after the results.", "structure": {"cell": {"a": 5.947, "b": 4.597, "c": 8.222, "beta": 110.08}, "sites": [["Ca", "2e", 0.1908, 0.25, 0.4206], ["Ca", "2e", 0.7265, 0.25, 0.9342], ["Pd", "2e", 0.1662, 0.25, 0.7862], ["Sb", "2e", 0.6324, 0.25, 0.289]], "relaxed_in": "r²SCAN+rVV10", "starting_structure": "a calculated one from the Alexandria database"}, "values": {"mean_charges_e": {"Ca": 1.37, "Pd": -1.36, "Sb": -1.38}, "mean_basin_volumes_Å3": {"Ca": 15.3, "Pd": 34.0, "Sb": 40.9}}, "ground_state": {"method": "r²SCAN+rVV10", "program": "our DFT code", "energy_above_hull_meV_per_atom": 126, "magnetic_order": "ferromagnetic", "kind_of_order_is_decided_in_this_method": false}, "notes_on_the_results": {"notes": ["The remaining notes are on the crystal's structure and ground state.", "The magnetic order is undecided, since no order with opposed spins was tried. DFT often gives a metal weak moments that the real one lacks, so this one's may not be real."]}, "run_times": {"this_property": ["Our DFT code, r²SCAN+rVV10 single point with Bader charges (8 atoms, 486 k-points, spin-polarised): 38 s on 16 vCPUs (AMD EPYC)."]}}